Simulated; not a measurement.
{"formula": "C5H3N3OS", "space_group": "C2/c", "property": "relaxed structure and formation energy", "method": {"name": "r²SCAN+rVV10", "program": "dft", "known_error": "On molecular and organic crystals with hydrogen in our tests, none with a Hubbard U, it put 14 formation energies 0.1 eV per atom below their measured enthalpies, and made volumes 5% too small, on average. Its competing phases and elements may have used any of our builds. Put on one zero, their energies agreed within 0.13 meV per atom in nine of ten, but about one magnetic run in fifty ended in another state."}, "notes": ["The hull is built from a list of measured and predicted phases of these elements, in the same method. Most of those were relaxed by a learned potential and then loosely by DFT, which in a few left the potential's cell as it was.", "The formation energy leaves out zero-point energy, which matters with so much hydrogen.", "The cohesive energy is relative to free atoms, and not to free molecules.", "An organic compound can lie far above the hull and still keep, since its bonds change only over high barriers.", "The groups are judged by their atoms' distances, and leave out bonds to metals.", "A label such as C1 counts that element's sites, in the structure's order.", "The formation energy is relative to graphite, H₂ molecules, O₂ molecules, N₂ molecules and orthorhombic S₈.", "Our list of phases has no other structure of this formula, so none was compared.", "In a crystal of molecules, the gap in r²SCAN+rVV10 was typically 35 to 45% narrower than by G₀W₀ in our tests."], "values": {"formation_energy_eV_per_atom": 0.073, "energy_above_hull_meV_per_atom": 389, "cohesive_energy_eV_per_atom": 4.99, "band_gap_eV": 2.62, "gap_is_direct": false, "least_direct_gap_eV": 2.84, "density_g_per_cm3": 1.67, "volume_Å3_per_atom": 11.72, "magnetic_order": "none", "covalent_groups_of_non_metals_per_formula_unit": {"C5H3N3OS": 1}, "dimensions_of_bonding": 0, "is_polar": false, "nearest_neighbours_Å": {"C–H": 1.08, "N–N": 1.12, "C–O": 1.22, "C–C": 1.38, "C–S": 1.7}, "neighbours": {"C1": "1 O at 1.22 Å, 1 N at 1.43 Å and 1 C at 1.45 Å", "C2": "2 C at 1.38 and 1.45 Å (125° apart) and 1 S at 1.73 Å", "C3": "1 H at 1.08 Å, 1 C at 1.38 Å and 1 S at 1.70 Å (C–C–S 112°)", "C4 and C5": "1 H at 1.08 Å and 2 C at 1.38 to 1.40 Å (C–C–C 112 to 113°)", "H1, H2 and H3": "1 C at 1.08 Å", "O": "1 C at 1.22 Å", "N1": "1 N at 1.12 Å", "N2": "2 N at 1.12 and 1.24 Å (174° apart)", "N3": "1 N at 1.24 Å and 1 C at 1.43 Å (N–N–C 115°)", "S": "2 C at 1.70 and 1.73 Å (92° apart)"}, "lowest_mixture_of_other_formulas": [{"formula": "C", "share_of_atoms": 0.385}, {"formula": "(NH4)2SO4", "space_group": "Pna2_1", "share_of_atoms": 0.288, "formation_energy_eV_per_atom": -0.92, "structure_is_from": "the Materials Project"}, {"formula": "N2", "space_group": "P4_2/mnm", "share_of_atoms": 0.173, "formation_energy_eV_per_atom": -0.047, "structure_is_from": "the Materials Project"}, {"formula": "(NH4)2S5", "space_group": "P2_1/c", "share_of_atoms": 0.144, "formation_energy_eV_per_atom": -0.3, "structure_is_from": "the Materials Project"}, {"formula": "S", "share_of_atoms": 0.01}], "energy_above_that_mixture_meV_per_atom": 389}, "measured": ["Measured at 153 K: a = 12.668 Å, b = 6.215 Å, c = 16.400 Å and β = 95.91° (Hsu et al., Acta Crystallographica E, 2013; COD 2238441). The relaxed volume is 5.1% smaller. In the measured cell, the relaxed fractional coordinates put every atom but H within 0.10 Å of its measured place, and every H within 0.20 Å. A measured place of H is often rough, above all where it was found with X-rays, which hardly see H and put it too near the atom that it is bonded to.", "Measured: volume 12.35 Å³/atom (153 K, diffraction)."], "structure": {"cell": {"a": 12.229, "b": 6.141, "c": 16.308, "beta": 95.8}, "sites": [["C", "8f", 0.1239, 0.1042, 0.0033], ["C", "8f", 0.1329, 0.0318, 0.9199], ["C", "8f", 0.1375, 0.0055, 0.27], ["C", "8f", 0.1477, 0.1811, 0.3961], ["C", "8f", 0.1499, 0.2018, 0.3106], ["H", "8f", 0.1353, 0.0244, 0.7045], ["H", "8f", 0.1564, 0.3148, 0.4395], ["H", "8f", 0.16, 0.3543, 0.2794], ["O", "8f", 0.1304, 0.0138, 0.5636], ["N", "8f", 0.0965, 0.4899, 0.1386], ["N", "8f", 0.1013, 0.4072, 0.0776], ["N", "8f", 0.1054, 0.334, 0.0072], ["S", "8f", 0.1232, 0.2046, 0.836]], "relaxed_in": "r²SCAN+rVV10", "before_relaxation": {"source": "a measured one from the Crystallography Open Database", "space_group": "C2/c", "cell": {"a": 12.668, "b": 6.215, "c": 16.4, "beta": 95.91}, "sites": [["C", "8f", 0.1237, 0.1133, 0.0042], ["C", "8f", 0.1324, 0.0373, 0.9207], ["C", "8f", 0.1368, 0.0048, 0.2732], ["C", "8f", 0.1506, 0.1827, 0.4014], ["C", "8f", 0.1522, 0.1956, 0.3127], ["H", "8f", 0.1353, 0.0105, 0.7155], ["H", "8f", 0.1599, 0.2988, 0.4391], ["H", "8f", 0.1632, 0.3267, 0.285], ["O", "8f", 0.1307, 0.0003, 0.5646], ["N", "8f", 0.0956, 0.4879, 0.1387], ["N", "8f", 0.1008, 0.4093, 0.0777], ["N", "8f", 0.1054, 0.3386, 0.0061], ["S", "8f", 0.1205, 0.2017, 0.8368]]}}, "notes_on_the_results": {"notes": ["DFT reaches this structure both by itself and after a learned potential has taken the relaxation's first steps. No distortion of lower symmetry was looked for, except any that an order of spins or orbitals brings, so the crystal may be unstable against one.", "Its volume ends 5% smaller than in the measured structure from which it began. The calculation leaves out thermal and zero-point expansion.", "The strongest bonds, judged by their lengths, form separate C₅H₃ON₃S groups, and the shortest contact between those is H–O at 2.29 Å. Between atoms other than H it is N–N at 3.18 Å.", "The relaxed crystal is itself among the listed phases, and the Materials Project or the COD lists a sample in its space group.", "No moments survive from a start with parallel spins.", "The band gap is indirect, from Γ to the zone-boundary point k = (1, 0, 0). The least direct gap lies at a point near k = (0.39, 0, −0.11). Here k is in the reciprocal axes of the conventional cell."]}, "run_times": {"relaxation_and_ground_state": ["The learned potential PET-MAD, first guess at the structure, which DFT may not use (52 atoms): 26 s on 4 vCPUs (Intel Xeon).", "r²SCAN+rVV10 single point, 2 runs (52 atoms, spin-polarised): 9 s (15 k-points) and 11 s (16 k-points) on 16 vCPUs (AMD EPYC).", "r²SCAN+rVV10 relaxation, 5 runs (52 atoms): from 15 s (12 k-points, 12 steps) to 55 s (15 k-points, 15 steps) on 16 vCPUs, summing to 2.1 min.", "r²SCAN+rVV10 single point with band energies, 3 runs (52 atoms, 16 k-points): from 6 s (bands at 11 k-points) to 20 s (bands at 46 k-points) on 16 vCPUs (AMD EPYC), summing to 42 s.", "Together these used 52 vCPU-minutes."]}}